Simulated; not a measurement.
{"formula": "CuSO4·5H2O", "space_group": "P-1", "property": "orbital make-up of the electronic states", "method": {"name": "r²SCAN+U+rVV10 (U = 3 eV on Cu), with Löwdin's projections of the states", "program": "our DFT code", "known_error": "In our tests on eleven compounds of Cr to Ni, VASP's U, which acts on other orbitals than our DFT code's, gave the d states 1 to 9 points more of the valence edge, in one made the lowest empty state another band's, and moved the d states' centre up by up to 0.4 eV and the anion's p down by up to 0.6 in the five where those were compared, while another choice of orbitals often changes a share by 10 to 60% of itself."}, "notes": ["Our DFT code projects the states on free atoms' orbitals, made orthogonal by Löwdin's method, and our own script averages over energy, so counts and shares are approximate.", "A shell's centre is the mean energy of the middle 80% of its filled states, over all its element's atoms, and its marks are the means around their 10% and 90% points. Its count includes its share of the bonds, so a formally empty shell has one too.", "What a shell has below the lowest energy that is counted, as in the 2s bands of N, O and F, is left out, so its count can be short.", "Energies are from the valence-band top, and states are counted down to −12 eV. A shell may have gaps between its marks, so its centre is a mean and needn't be a level. Weight in a distant band can pull a mark far out, and the centre too.", "The U lowers the filled states of the shell that it acts on and raises the empty ones, so these figures depend on its size.", "The shares of the highest filled and the lowest empty state are means over any states that are degenerate with them. Those within 0.3 eV can differ, since a flatter band nearby can outweigh that state.", "The rest of the states lies in shells that aren't named, such as most elements' outer s, or in no orbital, as between the atoms. Most metals' empty p shells aren't projected on, so their neighbours' counts and shares take in part of that weight.", "The remaining notes are on the crystal's structure and ground state.", "In our tests on ten oxides and oxychlorides of divalent Cu, the gap in r²SCAN with a U missed measured ones by 0.4 eV on average, and was from 1.0 too narrow to 0.4 too wide.", "r²SCAN+U+rVV10 can choose the wrong magnetic order, or give one to a crystal that really has none."], "caution": "The crystal's structure or ground state is in some doubt; see the notes after the results.", "values": {"filled_shells": {"Cu 3d": {"electrons_per_atom": 9.1, "centre_eV": -3.06, "lower_mark_eV": -5.6, "upper_mark_eV": -1.1}, "H 1s": {"electrons_per_atom": 0.4, "centre_eV": -7.25, "lower_mark_eV": -8.5, "upper_mark_eV": -4.3}, "S 3p": {"electrons_per_atom": 1.2, "centre_eV": -6.09, "lower_mark_eV": -7.6, "upper_mark_eV": -3.9}, "O 2p": {"electrons_per_atom": 5.0, "centre_eV": -3.62, "lower_mark_eV": -7.7, "upper_mark_eV": -0.8}}, "shares_within_0.3_eV_of_the_valence_band_top_percent": {"O 2p": 75, "Cu 3d": 23, "the rest": 2}, "shares_within_0.3_eV_of_the_conduction_band_bottom_percent": {"Cu 3d": 74, "O 2p": 19, "H 1s": 1, "the rest": 6}, "shares_of_the_highest_filled_state_percent": {"O 2p": 71, "Cu 3d": 26, "the rest": 2}, "shares_of_the_lowest_empty_state_percent": {"Cu 3d": 76, "O 2p": 16, "H 1s": 1, "the rest": 7}, "other_spins_edge_below_the_valence_band_top_eV": 0.22, "other_spins_edge_above_the_conduction_band_bottom_eV": 2.7, "top_and_bottom_have_opposite_spins": false}, "structure": {"cell": {"a": 5.956, "b": 6.018, "c": 10.435, "alpha": 77.09, "beta": 82.51, "gamma": 72.4}, "sites": [["Cu", "1a", 0, 0, 0], ["Cu", "1g", 0, 0.5, 0.5], ["H", "2i", 0.0832, 0.1871, 0.7061], ["H", "2i", 0.1195, 0.3102, 0.0957], ["H", "2i", 0.1626, 0.635, 0.8828], ["H", "2i", 0.2228, 0.7887, 0.5132], ["H", "2i", 0.2422, 0.6032, 0.6487], ["H", "2i", 0.2941, 0.9063, 0.3049], ["H", "2i", 0.3324, 0.1684, 0.6252], ["H", "2i", 0.3281, 0.0995, 0.3731], ["H", "2i", 0.3424, 0.1811, 0.8741], ["H", "2i", 0.4291, 0.8935, 0.8905], ["S", "2i", 0.3775, 0.5131, 0.2155], ["O", "2i", 0.0182, 0.7353, 0.9208], ["O", "2i", 0.1605, 0.2034, 0.6177], ["O", "2i", 0.1366, 0.6924, 0.5787], ["O", "2i", 0.2059, 0.7514, 0.1862], ["O", "2i", 0.2942, 0.0339, 0.8987], ["O", "2i", 0.3345, 0.3975, 0.3532], ["O", "2i", 0.3636, 0.364, 0.1232], ["O", "2i", 0.3662, 0.9273, 0.3785], ["O", "2i", 0.3792, 0.4563, 0.8006]], "relaxed_in": "r²SCAN+U+rVV10 (U = 3 eV on Cu)", "starting_structure": "a measured one from the Crystallography Open Database"}, "ground_state": {"method": "r²SCAN+U+rVV10", "program": "our DFT code", "energy_above_hull_meV_per_atom": 0, "magnetic_order": "ferromagnetic", "kind_of_order_is_decided_in_this_method": false}, "notes_on_the_results": {"notes": ["The remaining notes are on the crystal's structure and ground state.", "Its volume ends 5% smaller than in the measured structure from which it began. The calculation leaves out thermal and zero-point expansion.", "Learned potentials relaxed some other structures of this formula and put them higher, and DFT didn't calculate them, so one may still be lower.", "The magnetic order is undecided, since the lowest states are too close to rank with confidence.", "The electrons with a U may settle in several states, and this is the lowest that a search found in this cell."]}, "run_times": {"this_property": ["Our DFT code, r²SCAN+U+rVV10 single point with density of states (42 atoms, 75 k-points, 600-point k-mesh for the density of states, spin-polarised): 14 min on 16 vCPUs (AMD EPYC)."]}}